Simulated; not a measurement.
{"formula": "RbCd3Cl7", "space_group": "C2/m", "property": "effective masses", "method": {"name": "r²SCAN+rVV10 without spin–orbit coupling or phonons, as the bare bands' conductivity masses, averaged over each edge's carriers at 300 K", "program": "The DFT code and BoltzTraP2 26.3.1", "known_error": "In our tests against HSE06 with spin–orbit coupling, r²SCAN's mean masses were 8% off for the electrons of 12 semiconductors and 13% off for the holes of nine, which were mostly too light."}, "notes": ["A carrier's mass is the harmonic mean over directions.", "The distance to the next band is the least at one k-point, among the states within 0.1 eV of the edge.", "Coordinates of k are in the reciprocal axes of the conventional cell.", "The remaining notes are on the crystal's structure and ground state.", "The gap of a halide in r²SCAN+rVV10 is typically 25 to 35% too narrow, by our tests."], "caution": "The crystal's structure or ground state is in some doubt; see the notes after the results.", "values": {"electron_mass_mₑ": 0.4, "electron_masses_by_direction_mₑ": {"along b": 0.34, "at 11° from [10−1]": 0.42, "at 7° from [101]": 0.47}, "electron_density_of_states_mass_mₑ": 0.39, "effective_density_of_conduction_states_at_300_K_per_cm3": 6.2e+18, "conduction_bottom_at": "Γ", "distance_to_the_next_conduction_band_eV": 2.14, "hole_mass_mₑ": 2.1, "hole_masses_by_direction_mₑ": {"along b": 1.1, "at 20° from a": 2.3, "at 20° from the normal to the ab plane": 8.8}, "hole_density_of_states_mass_mₑ": 4.0, "effective_density_of_valence_states_at_300_K_per_cm3": 2e+20, "valence_top_at": "near k = (0.2, 0, 0.17)", "distance_to_the_next_valence_band_eV": 0.01}, "structure": {"cell": {"a": 8.983, "b": 9.464, "c": 6.563, "beta": 101.48}, "sites": [["Rb", "2a", 0, 0, 0], ["Cd", "2b", 0, 0.5, 0], ["Cd", "4h", 0, 0.2809, 0.5], ["Cl", "2c", 0, 0, 0.5], ["Cl", "4i", 0.3469, 0, 0.2941], ["Cl", "8j", 0.1608, 0.2998, 0.2227]], "relaxed_in": "r²SCAN+rVV10", "starting_structure": "a calculated one from the Alexandria database"}, "ground_state": {"method": "r²SCAN+rVV10", "program": "dft", "energy_above_hull_meV_per_atom": 56, "magnetic_order": "none"}, "notes_on_the_results": {"notes": ["The remaining notes are on the crystal's structure and ground state.", "The crystal's relaxation moved far from the starting structure."]}, "run_times": {"this_property": ["r²SCAN+rVV10 single point with band energies, 6 runs (11 atoms, 36 k-points): from 8 s (bands at 60 k-points) to 42 s (bands at 320 k-points) on 16 vCPUs (Intel Xeon), summing to 1.7 min.", "r²SCAN+rVV10 single point with band energies (11 atoms, 36 k-points, bands at 1 k-point): 9 s on 4 vCPUs (Intel Xeon).", "BoltzTraP2, band interpolation and Boltzmann transport (11 atoms, 6 bands, 675 irreducible k-points): 22 s on 4 vCPUs (AMD EPYC).", "Together these used 29 vCPU-minutes."]}}